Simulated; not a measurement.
{"film": "amorphous La₂Si₂O₇", "guest": "Zr", "method": "Plane-wave PAW DFT in our DFT code, at Γ, in fixed periodic cells with one added atom of the guest. Many starts were proposed by a learned potential, and r²SCAN found every structure here, with a cutoff of 330 eV, coarse grids and a held total spin. Energies are single points at those structures, with a free spin and the program's search for lower electronic states, in r²SCAN, r²SCAN+rVV10 and PBEsol at 570 eV, and in HSE06 and DD-PBE0 at 510 eV. (The cutoffs are smooth, and the program's warnings quote their upper ends, 10% higher.) Another method may prefer another site, spin or path than r²SCAN's. DD-PBE0 is PBE0 with 1/ε∞ of exact exchange, here 0.31. A full shell with a wide gap was tested for a magnetic state only in r²SCAN. There is no spin–orbit coupling, and no thermal or zero-point term. A cell's highest filled and lowest empty Kohn–Sham levels are given where they lie at the guest, shifted for its images, which can put them outside the gap.", "cells": "The film is modelled by 6 periodic cells, with no surface, which were chosen from 8 for a low energy, a wide gap and few dangling bonds. First the learned potential PET-MAD-S 1.6 quenched them from the melt at a median rate of about 70 K/ps, with springs to keep hot anions from pairing. r²SCAN, in an earlier build of our DFT code, then aged each by keeping whichever of over 100 local disturbances lowered it, and r²SCAN+rVV10 relaxed it to zero stress. This record uses 2 of them.", "check_against_measurements": "We found no measured energy of solution or charge level to check these against. Ten ions' bonds in silica, two silicate glasses and As₂Se₃ were a mean of 3.7% from those in X-ray absorption, and mostly too long, which missed our mark of 3%. The measured ions have compensating charges nearby, which these lack, and six are in a glass of another composition.", "known_errors": "Cells scatter by a median 0.14 eV, and in 10 trials another seed's first search moved the stablest energy by a mean of 0.15 eV (each about 6% of a typical one), and at worst by 0.65 eV. In cells four times as large, 9 energies at charge +1 moved by a mean of 0.02 eV (about 1%), 16 at +2 by 0.10 eV (2%), and 10 at higher charges by 0.25 eV (5%), and at worst by 0.53 eV. About a tenth of charged sites have a potential that is centred away from the guest, and can be further off. VASP's r²SCAN, at the same structures, differed from 21 energies of solution by a mean of 0.04 eV (1.5%). A search twice as hard found a site over 0.1 eV lower for 16 of 81 charges, and ended that much higher for 3. Real films have rarer and deeper sites, and other defects, than a few small cells do, and their density may differ.", "film_alone": {"atoms_in_a_cell": {"La": 20, "O": 70, "Si": 20}, "density_g_per_cm3": 4.71, "r²SCAN_permittivity_at_Γ_as_a_median_of_three_cells": {"static": 13.55, "optical": 3.24}, "gap_at_Γ_eV": {"r²SCAN": 4.78, "r²SCAN+rVV10": 4.72, "PBEsol": 4.19, "HSE06": 6.01, "DD-PBE0": 7.32}}, "definitions": "An energy of solution is that of moving one atom from its own crystal (hcp Zr, relaxed in each semilocal method on a dense mesh), or from the vacuum, to the lowest site found in a cell. Any electrons go to or from the middle of that method's gap. A real contact sets another Fermi level, and each eV higher adds the charge × 1 eV, so a negative energy needn't mean that the metal dissolves. A charge is the whole cell's, and needn't be the guest's oxidation state. Its images are corrected by Kumagai and Oba's scheme. Charges from 0 to +4 were tried. A learned potential relaxed over 100 starts in a cell, in its voids and its bonds, and at each charge r²SCAN relaxed the lowest few and some others. In cell 1 r²SCAN also started from low sites found there for W, Ru and Mg. In cell 2 r²SCAN also started from low sites found there for Pt, Fe and Mo. The guest replaces no atom, so a slow reaction with the film could end lower. A charge has values only if r²SCAN leaves no loose electron, hole or spin in the film in at least half of the cells, though the film's own bonds may take up or give a pair of electrons. A level under 0 or over the gap lies in a band. Two of the film's atoms count as bonded up to 0.33 Å over their covalent radii's sum, unless both are Si, Ge, B or P and they share two or more N, O or C neighbours. A bond is listed as broken or made only if their distance also changes by over 0.5 Å, and a metal's contacts with metals, Si or Ge aren't listed.", "stablest_charge_at_mid-gap": {"r²SCAN": "+4", "r²SCAN+rVV10": "+4", "PBEsol": "+4", "HSE06": "+4", "DD-PBE0": "+4"}, "its_mean_energy_of_solution_eV": {"from_its_crystal": {"r²SCAN": -5.12, "r²SCAN+rVV10": -5.39, "PBEsol": -4.76}, "from_the_free_atom": {"r²SCAN": -10.79, "r²SCAN+rVV10": -11.35, "PBEsol": -11.55, "HSE06": -11.22, "DD-PBE0": -11.67}}, "references'_moments_μB": {"the_free_atom": 4.0}, "mean_charge_levels_over_the_valence_edge_eV": {"r²SCAN": {"+4/+3": 3.51, "+3/+1": 3.75, "+1/0": 4.1}, "r²SCAN+rVV10": {"+4/+3": 3.49, "+3/+1": 3.72, "+1/0": 4.08}, "PBEsol": {"+4/+3": 3.18, "+3/+1": 3.36, "+1/0": 3.6}, "HSE06": {"+4/+3": 4.27, "+3/+1": 4.57, "+1/0": 4.89}, "DD-PBE0": {"+4/+3": 5.02, "+3/+1": 5.35, "+1/0": 5.69}}, "methods_agree_on": {"the_stablest_charge": true, "the_sign_from_its_crystal": true, "the_sign_from_the_free_atom": true}, "by_charge": {"0": {"mean_from_its_crystal_eV": {"r²SCAN": 0.43, "r²SCAN+rVV10": 0.17, "PBEsol": 0.35}, "mean_from_the_free_atom_eV": {"r²SCAN": -5.24, "r²SCAN+rVV10": -5.78, "PBEsol": -6.44, "HSE06": -4.94, "DD-PBE0": -4.89}, "r²SCAN_lowest_sites": {"cell 1": {"from_its_crystal_eV": -0.26, "film's_bonds_changed": {"broken": {"La–O": 38, "Si–O": 3}, "made": {"La–O": 35, "Si–O": 2}}, "neighbours_Å": "O 1.98, O 2.00, O 2.22, O 2.31, Si 2.80", "guest's_Bader_charge_e": 1.73, "cell's_moment_μB": 0, "highest_filled_level": {"over_the_film's_valence_edge_eV": 4.09, "share_on_the_guest": 0.37}, "atoms_within_3.6_Å_of_the_guest_xyz": "O 1.63 -1.00 0.50; O 0.26 1.95 0.40; O -0.76 -2.06 -0.32; O -1.72 0.19 -1.53; Si -2.57 0.14 1.10; Si 0.25 -3.31 -0.10; O 0.19 -1.33 3.20; Si -3.00 1.16 -1.48; O -3.22 1.48 0.14; La -0.42 -0.72 -3.44"}, "cell 2": {"from_its_crystal_eV": 1.12, "film's_bonds_changed": {"broken": {"La–O": 13, "Si–O": 2}, "made": {"La–O": 14, "Si–O": 1}}, "neighbours_Å": "O 2.07, O 2.09, O 2.10, O 2.27, O 2.36, O 2.42, Si 2.63", "guest's_Bader_charge_e": 2.07, "cell's_moment_μB": 0, "highest_filled_level": {"over_the_film's_valence_edge_eV": 3.69, "share_on_the_guest": 0.31}, "atoms_within_3.6_Å_of_the_guest_xyz": "O 0.90 -0.96 -1.59; O 1.67 -0.46 1.17; O -0.93 -1.24 1.42; O -1.43 1.75 0.26; O 0.18 1.66 -1.67; O -1.96 -0.50 -1.33; Si 0.03 2.61 -0.26; La -0.58 -2.70 -1.69; O 2.95 0.78 -1.44; La 1.70 1.97 2.25; O 1.39 -3.16 -0.15; Si -1.78 -1.17 2.80; La 3.13 -1.52 -0.58"}}}, "+1": {"mean_from_its_crystal_eV": {"r²SCAN": -1.28, "r²SCAN+rVV10": -1.54, "PBEsol": -1.16}, "mean_from_the_free_atom_eV": {"r²SCAN": -6.95, "r²SCAN+rVV10": -7.5, "PBEsol": -7.94, "HSE06": -6.83, "DD-PBE0": -6.92}, "r²SCAN_lowest_sites": {"cell 1": {"from_its_crystal_eV": -2.04, "charge_correction_in_that_eV": 0.15, "film's_bonds_changed": {"broken": {"La–O": 38, "Si–O": 3}, "made": {"La–O": 35, "Si–O": 2}}, "neighbours_Å": "O 1.99, O 1.99, O 2.20, O 2.24, Si 2.78", "guest's_Bader_charge_e": 2.04, "cell's_moment_μB": 1.0, "guest's_Hirshfeld_moment_μB": 0.48, "highest_filled_level": {"over_the_film's_valence_edge_eV": 3.04, "share_on_the_guest": 0.41}, "atoms_within_3.6_Å_of_the_guest_xyz": "O 1.66 -1.00 0.45; O 0.29 1.93 0.40; O -0.70 -2.06 -0.36; O -1.61 0.21 -1.54; Si -2.54 0.11 1.13; Si 0.30 -3.30 -0.09; O -3.13 1.45 0.16; O 0.22 -1.29 3.20; Si -2.93 1.15 -1.47"}, "cell 2": {"from_its_crystal_eV": -0.52, "charge_correction_in_that_eV": 0.15, "film's_bonds_changed": {"broken": {"La–O": 13, "Si–O": 2}, "made": {"La–O": 15, "Si–O": 1}}, "neighbours_Å": "O 2.03, O 2.06, O 2.08, O 2.21, O 2.35, O 2.38", "guest's_Bader_charge_e": 2.29, "cell's_moment_μB": 1.0, "guest's_Hirshfeld_moment_μB": 0.42, "highest_filled_level": {"over_the_film's_valence_edge_eV": 3.0, "share_on_the_guest": 0.36}, "lowest_empty_level": {"over_the_film's_valence_edge_eV": 4.17, "share_on_the_guest": 0.25}, "atoms_within_3.6_Å_of_the_guest_xyz": "O 0.85 -0.96 -1.57; O 1.64 -0.41 1.17; O -0.94 -1.26 1.36; O -1.29 1.76 0.34; O 0.17 1.66 -1.66; O -1.93 -0.49 -1.32; Si 0.00 2.71 -0.34; La -0.58 -2.75 -1.76; O 2.96 0.78 -1.44; O 1.41 -3.16 -0.19; Si -1.75 -1.16 2.77; La 1.73 2.03 2.29; La 3.15 -1.52 -0.58"}}}, "+2": {"mean_from_its_crystal_eV": {"r²SCAN": -2.58, "r²SCAN+rVV10": -2.82, "PBEsol": -2.31}, "mean_from_the_free_atom_eV": {"r²SCAN": -8.24, "r²SCAN+rVV10": -8.78, "PBEsol": -9.1, "HSE06": -8.33, "DD-PBE0": -8.53}, "r²SCAN_lowest_sites": {"cell 1": {"from_its_crystal_eV": -2.89, "charge_correction_in_that_eV": 0.55, "film's_bonds_changed": {"broken": {"La–O": 38, "Si–O": 3}, "made": {"La–O": 35, "Si–O": 2}}, "neighbours_Å": "O 1.97, O 1.98, O 2.13, O 2.17, Si 2.71", "guest's_Bader_charge_e": 2.43, "cell's_moment_μB": 0, "highest_filled_level": {"over_the_film's_valence_edge_eV": 0.83, "share_on_the_guest": 0.18}, "lowest_empty_level": {"over_the_film's_valence_edge_eV": 3.79, "share_on_the_guest": 0.4}, "atoms_within_3.6_Å_of_the_guest_xyz": "O 1.73 -0.92 0.24; O 0.33 1.92 0.32; O -1.32 0.27 -1.65; O -0.65 -2.03 -0.42; Si -2.49 0.11 1.07; O 0.30 -1.15 2.94; O -2.95 1.44 0.05; Si 0.38 -3.27 -0.19; Si -2.72 1.14 -1.58"}, "cell 2": {"from_its_crystal_eV": -2.26, "charge_correction_in_that_eV": 0.38, "film's_bonds_changed": {"broken": {"La–O": 33, "Si–O": 3}, "made": {"La–O": 30, "Si–O": 3}}, "neighbours_Å": "O 2.07, O 2.11, O 2.13, O 2.43, O 2.60, O 2.68", "guest's_Bader_charge_e": 1.82, "cell's_moment_μB": 0, "highest_filled_level": {"over_the_film's_valence_edge_eV": 3.63, "share_on_the_guest": 0.47}, "atoms_within_3.6_Å_of_the_guest_xyz": "O -1.47 -0.40 1.40; O 1.28 -0.73 1.51; O 1.40 1.44 -0.71; O -1.57 1.52 -1.08; O -1.79 -1.09 -1.53; O 0.52 -0.53 -2.58; Si -2.59 0.36 -1.50; Si 1.60 -2.31 1.18; Si -0.61 -1.64 -2.54; La 0.16 3.07 0.54; O 0.20 -3.12 1.26; O 2.49 -2.51 -0.17"}}}, "+3": {"mean_from_its_crystal_eV": {"r²SCAN": -4.0, "r²SCAN+rVV10": -4.26, "PBEsol": -3.68}, "mean_from_the_free_atom_eV": {"r²SCAN": -9.67, "r²SCAN+rVV10": -10.22, "PBEsol": -10.47, "HSE06": -9.95, "DD-PBE0": -10.31}, "r²SCAN_lowest_sites": {"cell 1": {"from_its_crystal_eV": -4.01, "charge_correction_in_that_eV": 0.95, "film's_bonds_changed": {"broken": {"La–O": 26}, "made": {"La–O": 26}}, "neighbours_Å": "O 2.07, O 2.13, O 2.16, O 2.26, O 2.31, O 2.35, O 2.56", "guest's_Bader_charge_e": 2.3, "cell's_moment_μB": 1.0, "guest's_Hirshfeld_moment_μB": 0.55, "highest_filled_level": {"over_the_film's_valence_edge_eV": 2.96, "share_on_the_guest": 0.5}, "atoms_within_3.6_Å_of_the_guest_xyz": "O 1.62 -0.07 1.30; O 0.24 -0.48 -2.06; O -1.53 1.34 -0.73; O -1.31 -0.15 1.83; O 0.27 -2.26 0.41; O -1.86 -1.32 -0.58; O 1.88 1.55 -0.80; Si -1.32 -2.72 0.01; La 1.32 2.33 1.77; Si -2.12 2.65 0.03; Si 1.58 -0.42 -2.98; Si 1.66 -3.13 0.09; Si -0.92 -0.15 3.42; La -1.95 -0.03 -2.98"}, "cell 2": {"charge_correction_in_that_eV": 0.89, "film's_bonds_changed": {"broken": {"La–O": 34, "Si–O": 3}, "made": {"La–O": 30, "Si–O": 3}}, "neighbours_Å": "O 1.90, O 1.97, O 2.12, O 2.32, O 2.43, O 2.44, O 2.78", "guest's_Bader_charge_e": 2.55, "cell's_moment_μB": 1.0, "atoms_within_3.6_Å_of_the_guest_xyz": "O -1.30 0.88 1.08; O 1.07 1.57 -0.52; O 1.41 -0.38 1.54; O 0.50 -0.53 -2.20; O -1.78 -0.97 -1.33; O -0.05 -2.28 0.88; O -1.69 1.72 -1.38; Si 1.52 -2.01 1.26; Si -0.69 -1.58 -2.45; Si -2.65 0.47 -1.47; La -0.07 3.22 0.70; O 2.49 -2.31 0.00"}}}, "+4": {"mean_from_its_crystal_eV": {"r²SCAN": -5.12, "r²SCAN+rVV10": -5.39, "PBEsol": -4.76}, "mean_from_the_free_atom_eV": {"r²SCAN": -10.79, "r²SCAN+rVV10": -11.35, "PBEsol": -11.55, "HSE06": -11.22, "DD-PBE0": -11.67}, "r²SCAN_lowest_sites": {"cell 1": {"from_its_crystal_eV": -4.87, "charge_correction_in_that_eV": 1.54, "film's_bonds_changed": {"broken": {"La–O": 53, "Si–O": 1}, "made": {"La–O": 56, "Si–O": 1}}, "neighbours_Å": "O 2.06, O 2.11, O 2.12, O 2.14, O 2.19, O 2.35", "guest's_Bader_charge_e": 2.68, "cell's_moment_μB": 0, "atoms_within_3.6_Å_of_the_guest_xyz": "O 1.47 0.41 -1.39; O -0.87 -0.98 -1.65; O -1.68 0.55 1.17; O 1.23 -0.60 1.64; O 0.44 2.08 0.53; O -1.13 -1.88 0.85; Si -2.28 -0.92 1.54; O -1.47 1.43 -2.24; O 1.40 -2.91 0.39; Si 1.55 -2.20 1.89; Si 1.27 2.43 1.91; La -0.94 -3.24 -1.08; La 0.22 -0.01 -3.54"}, "cell 2": {"charge_correction_in_that_eV": 1.55, "film's_bonds_changed": {"broken": {"La–O": 35, "Si–O": 3}, "made": {"La–O": 30, "Si–O": 3}}, "neighbours_Å": "O 1.90, O 1.96, O 2.12, O 2.35, O 2.42, O 2.48, O 2.81", "guest's_Bader_charge_e": 2.55, "cell's_moment_μB": 0, "highest_filled_level": {"over_the_film's_valence_edge_eV": -0.83, "share_on_the_guest": 0.02}, "atoms_within_3.6_Å_of_the_guest_xyz": "O -1.30 0.88 1.06; O 1.06 1.56 -0.55; O 1.39 -0.40 1.54; O 0.52 -0.55 -2.23; O -1.78 -0.97 -1.34; O -0.07 -2.31 0.89; O -1.72 1.74 -1.39; Si 1.50 -2.04 1.28; Si -0.69 -1.59 -2.44; Si -2.67 0.47 -1.48; La -0.10 3.22 0.69; O 2.47 -2.34 0.02"}}}}, "doubts": ["Some of these results are doubtful; see the notes after them."], "notes_on_the_results": {"doubts": ["At charge +2 in cell 2, the film ends 0.33 eV lower in r²SCAN once the guest is taken out again, and that gain isn't counted.", "At charge +3 in cell 1, the film ends 0.11 eV lower in r²SCAN once the guest is taken out again, and that gain isn't counted.", "At charge +3 in cell 2, in r²SCAN, r²SCAN+rVV10, PBEsol, HSE06 and DD-PBE0, an electron lies in the film, away from the guest.", "At charge +4, the cells' sites rank quite differently in DD-PBE0 than in r²SCAN, so the mean there is probably too high, and its levels unsure."]}, "run_times": ["the guest's starting places, by geometry alone, 2 runs: 11 to 16 s each on 4 vCPUs (AMD EPYC 9755).", "relaxations with a learned potential, and not DFT, 20 runs (111 atoms): 7 to 35 s each on one shared H100.", "relaxations at each charge, in r²SCAN at the searches' cutoff, in our DFT code, 2 runs (111 atoms): 196 to 218 s each on one H100.", "relaxations at each charge, in r²SCAN at the searches' cutoff, in our DFT code, 13 runs (111 atoms): 307 to 3,295 s each on 4 vCPUs (AMD EPYC 9755).", "relaxations of the film with the guest taken out, in r²SCAN at the searches' cutoff, in our DFT code, 9 runs (110 atoms): 307 to 1,642 s each on 4 vCPUs (AMD EPYC 9755).", "single points in r²SCAN, with the search for lower states, in our DFT code, 9 runs (110 atoms): 151 to 496 s each on 8 vCPUs (AMD EPYC 9755).", "single points in r²SCAN, then r²SCAN+rVV10, then PBEsol, with the search for lower states, in our DFT code, 12 runs (110 to 111 atoms): 94 to 994 s each on 8 vCPUs (AMD EPYC, AMD EPYC 9755, Intel Xeon).", "single points in HSE06, then DD-PBE0, with the search for lower states, in our DFT code, 2 runs (110 atoms): 14 to 22 s each on one H200.", "single points in HSE06, then DD-PBE0, with the search for lower states, in our DFT code, 10 runs (111 atoms): 16 to 66 s each on one H100.", "the free atom in r²SCAN, in our DFT code (1 atoms): 1,480 s on 8 vCPUs (AMD EPYC 9755).", "the free atom in r²SCAN+rVV10, in our DFT code (1 atoms): 1,393 s on 8 vCPUs (AMD EPYC 9755).", "the free atom in PBEsol, in our DFT code (1 atoms): 1,204 s on 8 vCPUs (AMD EPYC 9755).", "the free atom in HSE06, in our DFT code (1 atoms): 2,988 s on 8 vCPUs (AMD EPYC 9755).", "the free atom in DD-PBE0, in our DFT code (1 atoms): 1,814 s on 8 vCPUs (AMD EPYC 9755).", "the guest's own crystal, relaxed in r²SCAN, in our DFT code (2 atoms): 22 s on 8 vCPUs (AMD EPYC 9755).", "the guest's own crystal, relaxed in r²SCAN+rVV10, in our DFT code (2 atoms): 23 s on 8 vCPUs (AMD EPYC 9755).", "the guest's own crystal, relaxed in PBEsol, in our DFT code (2 atoms): 19 s on 8 vCPUs (AMD EPYC 9755)."]}